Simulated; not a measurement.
{"formula": "TlV(SO4)2", "space_group": "P-3", "property": "Bader charges", "method": {"name": "r²SCAN+U (U = 1 eV on V), with Bader's analysis of the density", "program": "our DFT code", "known_error": "In our tests on over 100 crystals, our DFT code's and VASP's mean charges of an element differed by 0.01 e in the median, and by about 0.3 e at most, in perchlorates, where our DFT code's match a calculation with all the electrons."}, "notes": ["A Bader charge is not an oxidation state: in a salt it's usually smaller, and in an alloy it also counts how the atoms share the space.", "Our own script averages the atoms' charges, and gives any maximum of the density on a bond between two like atoms of a non-metal or metalloid to those atoms.", "The values leave out spin–orbit coupling.", "The remaining notes are on the crystal's structure and ground state.", "In our tests on oxides, the gap in r²SCAN with a U missed measured ones by 0.5 eV on average, and was about as often too wide as too narrow.", "r²SCAN+U can choose the wrong magnetic order, or give one to a crystal that really has none."], "caution": "The crystal's structure or ground state is in some doubt; see the notes after the results.", "values": {"mean_charges_e": {"Tl": 0.89, "V": 2.08, "S": 4.1, "O": -1.4}, "mean_basin_volumes_Å3": {"Tl": 30.4, "V": 7.9, "S": 3.5, "O": 15.1}}, "structure": {"cell": {"a": 4.844, "c": 8.366}, "sites": [["Tl", "1a", 0, 0, 0], ["V", "1b", 0, 0, 0.5], ["S", "2d", "1/3", "2/3", 0.2975], ["O", "2d", "1/3", "2/3", 0.1236], ["O", "6g", 0.065, 0.3607, 0.3576]], "relaxed_in": "r²SCAN+U (U = 1 eV on V)", "starting_structure": "a calculated one from the Alexandria database"}, "ground_state": {"method": "r²SCAN+U", "program": "our DFT code", "energy_above_hull_meV_per_atom": 0, "magnetic_order": "ferromagnetic", "kind_of_order_is_decided_in_this_method": false}, "notes_on_the_results": {"notes": ["The basins leave out 2% of the cell, where the density is under 0.001 electrons per bohr³.", "The remaining notes are on the crystal's structure and ground state.", "The magnetic order is undecided, since the lowest states are too close to rank with confidence."]}, "run_times": {"this_property": ["Our DFT code, r²SCAN+U single point with Bader charges (12 atoms, 288 k-points, spin-polarised): 13 s on 16 vCPUs (Intel Xeon)."]}}